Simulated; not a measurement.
{"formula": "As2Se3", "space_group": "P-3m1", "property": "Seebeck coefficient against doping and temperature", "of": {"carriers": "holes"}, "method": {"name": "Boltzmann equation at a constant relaxation time, on r²SCAN's bands with spin–orbit coupling and without rVV10", "program": "The DFT code and BoltzTraP2 26.3.1", "known_error": "In our tests on 18 doped crystals with gaps under 1 eV in r²SCAN, it missed 76 measured coefficients by 24 μV/K in the median, and nine in ten by under 100. Our checks add no k-points between the lines that a note describes, so a value can occasionally be off by several times what they show, above all where many bands cross near an edge, as in a supercell."}, "notes": ["The undoped values hang on the gap, and the coefficient above all on the assumption that electrons and holes have the same relaxation time. At 300 K they hold only for a perfect crystal, since a real one's defects can outnumber so few carriers.", "Each mass is that of one parabolic band with as many holes and the same conductivity or Seebeck coefficient. Those are of the holes alone, and count the undoped crystal's own among them.", "The values without an axis are for grains of all orientations side by side.", "While one sign of carrier conducts, the coefficient depends on how the relaxation time changes with energy, and not on its length. The second set of values has scattering in proportion to the density of states, which in doped crystals missed measurements by more, nearly always falling short, and sometimes had the wrong sign.", "Doping only moves the Fermi level in the static crystal's bands, which is crude at 10²¹ per cm³. Phonon drag and polarons are left out, and whether the crystal can be so doped or so heated isn't calculated."], "caution": "Some of these results are doubtful; see the notes after them.", "values": {"net_doping_per_cm3": [1e+18, 1e+19, 1e+20, 1e+21], "seebeck_coefficient_microvolt_per_K": {"300 K": [584, 387, 200, 72], "600 K": [576, 487, 294, 124], "900 K": [-47, 358, 344, 162]}, "seebeck_coefficient_with_scattering_by_density_of_states_microvolt_per_K": {"300 K": [516, 320, 138, 27], "600 K": [106, 408, 225, 78], "900 K": [-299, -37, 272, 119]}, "seebeck_coefficient_by_axis_microvolt_per_K": {"a": {"300 K": [593, 396, 208, 78], "600 K": [558, 496, 303, 131], "900 K": [-93, 336, 351, 168]}, "c": {"300 K": [566, 370, 186, 56], "600 K": [623, 465, 272, 103], "900 K": [173, 429, 322, 142]}}, "conductivity_over_relaxation_time_1e18_per_ohm_m_s": {"300 K": [0.058, 0.58, 5.8, 49], "600 K": [0.059, 0.52, 5.2, 45], "900 K": [0.45, 0.61, 4.6, 42]}, "conductivity_over_relaxation_time_by_axis_1e18_per_ohm_m_s": {"a": {"300 K": [0.057, 0.58, 5.9, 55], "600 K": [0.064, 0.56, 5.5, 51], "900 K": [0.55, 0.7, 5.2, 48]}, "c": {"300 K": [0.059, 0.59, 5.6, 39], "600 K": [0.049, 0.46, 4.4, 33], "900 K": [0.23, 0.43, 3.6, 29]}}, "undoped_seebeck_coefficient_microvolt_per_K": {"300 K": -470, "600 K": -192, "900 K": -113}, "undoped_seebeck_coefficient_with_scattering_by_density_of_states_microvolt_per_K": {"300 K": -975, "600 K": -474, "900 K": -310}, "undoped_seebeck_coefficient_by_axis_microvolt_per_K": {"a": {"300 K": -622, "600 K": -263, "900 K": -155}, "c": {"300 K": 349, "600 K": 180, "900 K": 106}}, "undoped_conductivity_over_relaxation_time_1e18_per_ohm_m_s": {"300 K": 2.5e-05, "600 K": 0.032, "900 K": 0.46}, "undoped_conductivity_over_relaxation_time_by_axis_1e18_per_ohm_m_s": {"a": {"300 K": 3.1e-05, "600 K": 0.041, "900 K": 0.58}, "c": {"300 K": 1.2e-05, "600 K": 0.016, "900 K": 0.22}}, "undoped_carriers_of_each_sign_per_cm3": {"300 K": 120000000000000.0, "600 K": 2e+17, "900 K": 3.5e+18}, "fermi_level_below_the_valence_band_top_eV": {"300 K": [-0.1, -0.04, 0.03, 0.16], "600 K": [-0.27, -0.15, -0.03, 0.14], "900 K": [-0.36, -0.28, -0.11, 0.11]}, "conductivity_mass_in_electron_masses": {"300 K": [0.49, 0.49, 0.49, 0.57], "600 K": [0.54, 0.54, 0.55, 0.62], "900 K": [0.6, 0.6, 0.61, 0.67]}, "seebeck_mass_in_electron_masses": {"300 K": [2.0, 2.0, 2.1, 2.5], "600 K": [2.2, 2.2, 2.3, 2.4], "900 K": [2.3, 2.3, 2.3, 2.3]}, "highest_power_factor_over_relaxation_time_1e10_W_per_m_K2_s": {"300 K": 28, "600 K": 72, "900 K": 110}, "doping_at_that_power_factor_per_cm3": {"300 K": 4e+20, "600 K": 7e+20, "900 K": 1e+21}, "seebeck_coefficient_at_that_power_factor_microvolt_per_K": {"300 K": 113, "600 K": 147, "900 K": 162}, "gap_of_these_bands_eV": 0.61}, "structure": {"cell": {"a": 3.764, "c": 9.514}, "sites": [["As", "2d", "1/3", "2/3", 0.1845], ["Se", "1a", 0, 0, 0], ["Se", "2d", "1/3", "2/3", 0.6623]], "relaxed_in": "r²SCAN+rVV10", "starting_structure": "a calculated one from the Alexandria database"}, "ground_state": {"method": "r²SCAN+rVV10", "program": "dft", "energy_above_hull_meV_per_atom": 39, "magnetic_order": "none"}, "notes_on_the_results": {"notes": ["The undoped crystal's own electrons and holes change the coefficient by 10 μV/K or more up to 10¹⁸ per cm³ at 600 K and up to 10¹⁹ at 900 K, and the second set's often at heavier doping and lower temperature too. Those values, of which some even have their sign reversed, hang on the gap, and on giving electrons and holes the same relaxation time. r²SCAN usually makes a gap too narrow. HSE06 gives these bands a gap of 0.83 eV.", "The bands have a gap of 0.61 eV, against a gap of 0.67 eV without spin–orbit coupling.", "Within 0.3 eV of their top, the valence bands have maxima at Γ (one valley) and at a point near k = (0, 0.16, 0.38) (6 valleys, 0.01 eV lower). Here k is in the reciprocal axes of the conventional cell. Valleys with a barrier of under 15 meV between them count as one. Where two bands cross, the interpolation can make the crossing look like a valley.", "The sums count the calculated bands' states within 1.2 eV of the band edges, with BoltzTraP2's limit on the Fermi function's argument (fd._FD_XMAX) set to 60. For the second set, our script finds the mean squared velocity at each energy in bins of 0.005 meV, on up to eight randomly shifted k-meshes.", "BoltzTraP2 interpolated the bands from 866 k-points that symmetry leaves distinct, and misses further points near the edges by about 1 meV. The crystal's lattice planes lie up to 9.5 Å apart, so each k-point near a band edge was put on a line of 16 across the zone, at right angles to those planes. As a check, the sums were repeated with lines of half as many, and with a Fourier series that is smoother from one line to the next, each time with other random shifts. That changes the given tables of Seebeck coefficients and conductivities by 2% or less, with a coefficient's size taken as at least 86 μV/K and at most 500.", "The highest power factor is sought among the dopings of 10¹⁷ to 10²¹ per cm³ that give the coefficient the carriers' own sign, and leave the Fermi level within 0.5 eV of the gap. At 900 K it is still rising at one of those limits.", "The remaining notes are on the crystal's structure and ground state.", "The crystal lies 39 meV per atom above another structure of this formula, a measured one (COD 9011471) in space group P2_1/c.", "At its size, the gap in r²SCAN+rVV10 is typically 20 to 40% too narrow, by our tests, and can be under half the real one."]}, "run_times": {"this_property": ["r²SCAN single point, 2 runs (5 atoms): 4 s (400 k-points) and 6 s (72 k-points) on 4 vCPUs.", "r²SCAN single point with band energies, 4 runs (5 atoms, 243 k-points): from 4 s (bands at 15 k-points) to 7 s (bands at 139 k-points) on 4 vCPUs (AMD EPYC), summing to 21 s.", "r²SCAN+SOC single point with band energies, 3 runs (5 atoms, 192 k-points): from 8 s (bands at 50 k-points) to 16 s (bands at 206 k-points) on 16 vCPUs (AMD EPYC), summing to 39 s.", "r²SCAN+SOC single point with band energies (5 atoms, 192 k-points, bands at 9 k-points): 11 s on 4 vCPUs (AMD EPYC).", "r²SCAN+SOC single point with band energies, 2 runs (5 atoms, 192 k-points, bands at 236 k-points): 39 to 49 s each on 4 vCPUs (Intel Xeon).", "BoltzTraP2, band interpolation and Boltzmann transport, 3 runs (5 atoms, 6 bands): from 31 s to 56 s (both of those: 866 irreducible k-points) on 4 vCPUs (AMD EPYC), summing to 2.2 min.", "BoltzTraP2, band interpolation and search for valleys (5 atoms, 6 bands, 400 irreducible k-points): 23 s on 4 vCPUs (AMD EPYC).", "Together these used 30 vCPU-minutes."]}}